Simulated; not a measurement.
{"formula": "BaSrTi2O6", "space_group": "I4mm", "property": "barrier to an ion's migration", "of": {"ion": "O", "charge": -2, "mechanism": "vacancy", "path": "the easiest"}, "method": {"name": "HSE06 in a supercell, on paths from nudged elastic bands in the learned potential PET-OMat", "program": "The DFT code, with UPET 0.3.1 and ASE 3.30 for the paths", "known_error": "In our tests on 21 barriers of charged defects in insulators, nearly all of them vacancies, HSE06 missed the measured one by 0.16 eV on average and was too low in 17, where r²SCAN missed by 0.13 eV."}, "notes": ["The barrier is the least energy, above the lowest form of one isolated vacancy, at which the hops that were found join into an endless path. The energy to make the vacancy, its binding to other defects, and zero-point motion are left out.", "The potential's own values and the size corrections come from structures that the learned potential PET-OMat relaxed and DFT didn't. The potential was trained on PBE, and has no notion of charge.", "Each energy has its own size correction, for the strain between the defect and its periodic copies, which the potential finds in a cell of 320 atoms. By a sum over point charges, the charge's interaction with its copies makes the barrier too high by about 0.5 eV divided by the static permittivity, which wasn't calculated.", "HSE06 samples the supercell's whole zone with one special k-point.", "Within one search, any second potential only recalculates the energies, with no atom moved, and its figures aren't given here.", "An element's sites are numbered in the order in which the structure lists them.", "The search follows a limited number of forms and hops, and can miss a lower path.", "Fixed settings of the search for hops, unless a run says otherwise: BFGS relaxes the defect's forms to 0.015 eV/Å or for 150 steps, whichever comes first. A band starts with 5 to 9 images between its ends, and has springs of 1 eV/Å² and the improved tangent. FIRE moves it to 0.3 eV/Å or for 25 steps, and then, with its top image climbing and looser limits for the others, to 0.04 eV/Å or for 80 steps. A band that passes a resting place is split there. A top image that hasn't settled is then moved on its own, by BFGS. A hop is given up if its ends relax to other places, if over 0.12 eV/Å is left on its top image, or if an atom jumps over 2.2 Å between images. In a larger cell BFGS relaxes each form and saddle to 0.01 eV/Å or for 110 steps, with a saddle kept from moving along its band. Any band still running 120 minutes into the search is stopped, and so is any relaxation at 180 minutes.", "Fixed settings of DFT's correction of a hop: it takes up to 10 quasi-Newton steps, which start from the potential's force constants and move no atom over 0.2 Å. They end once the next is predicted to change the energy by under 0.02 eV, or 0.06 after the last that is allowed, and that change is added. A saddle whose first forces reach 0.15 eV/Å (rms) is also tested by a step off it, if any step is left. HSE06 takes its own such steps after the semilocal functional's, from that one's geometry and force constants wherever it has settled the cell.", "The remaining notes are on the crystal's structure and ground state.", "The gap in r²SCAN is typically 20 to 30% too narrow, by our tests."], "values": {"barrier_eV": 0.4, "path_crosses_the_crystal": "in the ab plane", "hops_calculated_in_DFT": [{"between": "O2 and O2", "length_Å": 2.8, "direction": "along a", "saddle_above_the_lowest_form_eV": 0.37}, {"between": "O2 and O1", "length_Å": 2.79, "direction": "along ⟨111⟩", "saddle_above_the_lowest_form_eV": 0.4}, {"between": "O2 and O2", "length_Å": 2.77, "direction": "along a", "saddle_above_the_lowest_form_eV": 0.42}, {"between": "O2 and O1", "length_Å": 2.83, "direction": "along ⟨111⟩", "saddle_above_the_lowest_form_eV": 0.46}], "energy_above_the_lowest_form_eV": {"O2": 0.0, "O1": 0.02}, "neighbours_of_the_moving_ion": {"at_the_limiting_saddle": "1 Ti at 1.75 Å and 1 Sr at 2.39 Å", "nearest_other_atom_there": "Ba at 2.55 Å", "nearest_Ti_there_had_they_not_moved": "1.45 Å", "nearest_Ti_when_it_is_on_its_lattice_site": "1 at 1.85 Å"}, "size_correction_in_the_barrier_eV": 0.04, "by_the_learned_potential_alone": {"barrier_eV": 0.45, "energies_along_the_limiting_hop_without_size_correction_eV": [0.06, 0.16, 0.35, 0.46, 0.35, 0.11, 0.0], "limiting_hop_bows_by_Å": 0.2}}, "structure": {"cell": {"a": 5.574, "c": 8.021}, "sites": [["Ba", "2a", 0, 0, 0], ["Sr", "2a", 0, 0, 0.4944], ["Ti", "4b", 0, 0.5, 0.2428], ["O", "4b", 0, 0.5, 0.0125], ["O", "8c", 0.2489, 0.2489, 0.2593]], "relaxed_in": "r²SCAN", "starting_structure": "an ordered model of a disordered alloy, made by putting other elements into a structure from the Materials Project or the Crystallography Open Database and relaxing it with the learned potential PET-OMat"}, "ground_state": {"method": "r²SCAN", "program": "dft", "energy_above_hull_meV_per_atom": 10, "magnetic_order": "none"}, "notes_on_the_results": {"notes": ["The supercell has 80 atoms and repeats every 11.1 Å, with the crystal's lattice held. The vacancy is made by removing O²⁻, against a uniform background charge, so no polaron goes with it. The lattice is r²SCAN's, and HSE06's own could give another barrier. PET-MAD was tried first, but didn't reach the saddle of a hop that might decide the barrier. The potential has no notion of charge, so its own energies may be those of another charge.", "As the potential relaxes it, without DFT, the vacancy is lowest at O1. It is 0.01 eV higher at O2.", "For comparison, r²SCAN by the DFT code puts the limiting saddle 0.48 eV above the same form of the vacancy, with the same correction for the cell's size, where HSE06 has 0.40.", "On the vacancy as r²SCAN had relaxed it, HSE06 found forces of 0.13 eV/Å (rms), and took 2 steps, which moved atoms by up to 0.04 Å. On the saddle as r²SCAN had relaxed it, HSE06 found forces of 0.15 eV/Å (rms), and took 3 steps, which moved atoms by up to 0.03 Å.", "HSE06's barrier was sought only for the easiest path. In the semilocal functional, the easiest path takes 0.48 eV, and joining hops into one network in all three directions takes 0.60 eV, by a calculation that rests partly on structures which only the potential PET-MAD relaxed."]}, "run_times": {"this_property": ["HSE06 single point, 25 runs: from 16 s (10 atoms, 75 k-points) to 58 s (79 atoms, 1 k-point, charged cell) on 16 vCPUs (AMD EPYC), summing to 18 min.", "r²SCAN single point, 23 runs: from 4 s (10 atoms, 75 k-points) to 27 s (79 atoms, 1 k-point, charged cell) on 4 vCPUs (AMD EPYC), summing to 8.2 min.", "The learned potential PET-MAD, relaxations and nudged elastic bands for a vacancy's hops (79 atoms, at least 8 paths, minima and saddles relaxed again with 319 atoms): 28 min on 16 vCPUs (AMD EPYC).", "The learned potential PET-OMat, relaxations and nudged elastic bands for a vacancy's hops (79 atoms, at least 4 paths, minima and saddles relaxed again with 319 atoms): 3.7 min on 16 vCPUs (AMD EPYC).", "The learned potential PET-OMat, finite-difference Hessian to precondition DFT's steps, 6 runs (79 atoms): 34 to 59 s each on 4 vCPUs, summing to 4.3 min.", "Together these used 14 vCPU-hours."]}}